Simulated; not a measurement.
{"series": "A free film of non-polar orthorhombic (Pbcn) HfO2 with (100) faces, at its crystal's own lattice, bare", "what_changes": "the thickness", "about": "These values are gathered from the members' own records, and the series may have further members that aren't given here. A pair of members is compared in the methods that have both. The methods disagree on it if two put it in opposite orders, each by more than any stated margin, and it's otherwise too close to tell if one is within that margin. Signs are counted likewise. A percentage is null where the mean size is within the margin. Agreement between methods doesn't show that they're right.", "quantities": [{"quantity": "the mean surface energy of its two faces, in J/m²", "methods_and_checks": ["Single points, in VASP unless another code is named, on r²SCAN+rVV10 structures that the learned potential PET-MAD searched, at 0 K with static nuclei. One-shot HSE06 is HSE06's energy and levels on r²SCAN+rVV10's orbitals, without self-consistency. r²SCAN+rVV10's bare surface energies, as means over Wulff shapes, against 17 measured on oxides, nearly all by calorimetry on powders: 28% off on average (our mark is 25%), and 7 are too large in size; the changes between them are 79% off (mark 50%), and 37 of 49 go the right way. This missed our marks. The measurements disagree too: monoclinic ZrO2 has 3.45 J/m² by its heat of solution (Radha et al., 2009), and 1.93 by that of adsorbing water (Drazin and Castro, 2015). r²SCAN+rVV10's shifts of the outer atoms, against 18 from diffraction on TiO2, Al2O3, MgO and ZnO: 64% off on average (our mark is 40%), and 12 are too large in size; 16 of 18 have the right sign. This missed our marks. A search with twice the effort, from another seed, found a lower form, by over 0.02 J/m², in 0 of 40 bare films that keep their phase. The largest gain was 0.00 J/m², or 0% of their mean surface energy. The records give the forms so found, but a film with no such start may have missed as much."], "members": [{"member": "2 layers", "note": "It has left its phase, as it was cut."}, {"member": "4 layers", "note": "A film that we count as having left this phase is 0.12 J/m² lower in r²SCAN+rVV10. Any faces with which it leaves its phase are passed over, so its faces needn't be those that it has at other thicknesses.", "r²SCAN+rVV10": 2.341, "r²SCAN": 2.113, "PBEsol": 1.928, "LDA": 2.123, "one-shot HSE06": 1.946, "HSE06": 1.938}, {"member": "5 layers", "note": "A film that we count as having left this phase is 0.45 J/m² lower in r²SCAN+rVV10. Any faces with which it leaves its phase are passed over, so its faces needn't be those that it has at other thicknesses.", "r²SCAN+rVV10": 2.346, "r²SCAN": 2.116, "PBEsol": 1.931, "LDA": 2.126, "one-shot HSE06": 1.949, "HSE06": 1.941}, {"member": "6 layers", "note": "A film that we count as having left this phase is 0.37 J/m² lower in r²SCAN+rVV10. Any faces with which it leaves its phase are passed over, so its faces needn't be those that it has at other thicknesses.", "r²SCAN+rVV10": 2.347, "r²SCAN": 2.116, "PBEsol": 1.931, "LDA": 2.125, "one-shot HSE06": 1.948, "HSE06": 1.94}, {"member": "8 layers", "r²SCAN+rVV10": 2.347, "r²SCAN": 2.113, "PBEsol": 1.93, "LDA": 2.131, "one-shot HSE06": 1.946, "HSE06": 1.937}], "agreement": {"margin": 0.02, "all methods": {"on_each_member's_sign": {"agree": 4, "disagree": 0}, "on_each_pair's_order": {"agree": 0, "disagree": 0, "too_close_to_tell": 6}}, "r²SCAN against r²SCAN+rVV10": {"on_each_member's_sign": {"agree": 4, "disagree": 0}, "on_each_pair's_order": {"agree": 0, "disagree": 0, "too_close_to_tell": 6}, "mean_difference": -0.231, "mean_absolute_difference_as_percent_of_the_mean_size": 9.8, "mean_absolute_difference_in_changes_between_members_as_percent_of_their_mean_size": null}, "PBEsol against r²SCAN+rVV10": {"on_each_member's_sign": {"agree": 4, "disagree": 0}, "on_each_pair's_order": {"agree": 0, "disagree": 0, "too_close_to_tell": 6}, "mean_difference": -0.415, "mean_absolute_difference_as_percent_of_the_mean_size": 17.7, "mean_absolute_difference_in_changes_between_members_as_percent_of_their_mean_size": null}, "LDA against r²SCAN+rVV10": {"on_each_member's_sign": {"agree": 4, "disagree": 0}, "on_each_pair's_order": {"agree": 0, "disagree": 0, "too_close_to_tell": 6}, "mean_difference": -0.219, "mean_absolute_difference_as_percent_of_the_mean_size": 9.3, "mean_absolute_difference_in_changes_between_members_as_percent_of_their_mean_size": null}, "one-shot HSE06 against r²SCAN+rVV10": {"on_each_member's_sign": {"agree": 4, "disagree": 0}, "on_each_pair's_order": {"agree": 0, "disagree": 0, "too_close_to_tell": 6}, "mean_difference": -0.398, "mean_absolute_difference_as_percent_of_the_mean_size": 17.0, "mean_absolute_difference_in_changes_between_members_as_percent_of_their_mean_size": null}, "HSE06 against r²SCAN+rVV10": {"on_each_member's_sign": {"agree": 4, "disagree": 0}, "on_each_pair's_order": {"agree": 0, "disagree": 0, "too_close_to_tell": 6}, "mean_difference": -0.406, "mean_absolute_difference_as_percent_of_the_mean_size": 17.3, "mean_absolute_difference_in_changes_between_members_as_percent_of_their_mean_size": null}}}, {"quantity": "the film's energy over the compound's usual crystal, in meV per cation", "methods_and_checks": ["Single points, in VASP unless another code is named, on r²SCAN+rVV10 structures that the learned potential PET-MAD searched, at 0 K with static nuclei. One-shot HSE06 is HSE06's energy and levels on r²SCAN+rVV10's orbitals, without self-consistency. r²SCAN+rVV10's bare surface energies, as means over Wulff shapes, against 17 measured on oxides, nearly all by calorimetry on powders: 28% off on average (our mark is 25%), and 7 are too large in size; the changes between them are 79% off (mark 50%), and 37 of 49 go the right way. This missed our marks. The measurements disagree too: monoclinic ZrO2 has 3.45 J/m² by its heat of solution (Radha et al., 2009), and 1.93 by that of adsorbing water (Drazin and Castro, 2015). r²SCAN+rVV10's shifts of the outer atoms, against 18 from diffraction on TiO2, Al2O3, MgO and ZnO: 64% off on average (our mark is 40%), and 12 are too large in size; 16 of 18 have the right sign. This missed our marks. A search with twice the effort, from another seed, found a lower form, by over 0.02 J/m², in 0 of 40 bare films that keep their phase. The largest gain was 0.00 J/m², or 0% of their mean surface energy. The records give the forms so found, but a film with no such start may have missed as much."], "members": [{"member": "2 layers", "note": "It has left its phase, as it was cut.", "r²SCAN+rVV10": 1622.1, "r²SCAN": 1394.6, "PBEsol": 1332.7, "LDA": 1576.3, "one-shot HSE06": 1222.7, "HSE06": 1218.6}, {"member": "4 layers", "note": "A film that we count as having left this phase is 0.12 J/m² lower in r²SCAN+rVV10. Any faces with which it leaves its phase are passed over, so its faces needn't be those that it has at other thicknesses.", "r²SCAN+rVV10": 1205.6, "r²SCAN": 1072.2, "PBEsol": 1027.0, "LDA": 1169.0, "one-shot HSE06": 967.5, "HSE06": 963.9}, {"member": "5 layers", "note": "A film that we count as having left this phase is 0.45 J/m² lower in r²SCAN+rVV10. Any faces with which it leaves its phase are passed over, so its faces needn't be those that it has at other thicknesses.", "r²SCAN+rVV10": 990.4, "r²SCAN": 877.3, "PBEsol": 849.1, "LDA": 973.1, "one-shot HSE06": 788.1, "HSE06": 785.2}, {"member": "6 layers", "note": "A film that we count as having left this phase is 0.37 J/m² lower in r²SCAN+rVV10. Any faces with which it leaves its phase are passed over, so its faces needn't be those that it has at other thicknesses.", "r²SCAN+rVV10": 845.7, "r²SCAN": 746.6, "PBEsol": 729.8, "LDA": 841.7, "one-shot HSE06": 667.6, "HSE06": 665.2}, {"member": "8 layers", "r²SCAN+rVV10": 664.3, "r²SCAN": 582.4, "PBEsol": 580.4, "LDA": 678.8, "one-shot HSE06": 516.4, "HSE06": 514.6}], "agreement": {"margin": 3.0, "all methods": {"on_each_member's_sign": {"agree": 5, "disagree": 0}, "on_each_pair's_order": {"agree": 10, "disagree": 0}}, "r²SCAN against r²SCAN+rVV10": {"on_each_member's_sign": {"agree": 5, "disagree": 0}, "on_each_pair's_order": {"agree": 10, "disagree": 0}, "mean_difference": -131.0, "mean_absolute_difference_as_percent_of_the_mean_size": 12.3, "mean_absolute_difference_in_changes_between_members_as_percent_of_their_mean_size": 14.3}, "PBEsol against r²SCAN+rVV10": {"on_each_member's_sign": {"agree": 5, "disagree": 0}, "on_each_pair's_order": {"agree": 10, "disagree": 0}, "mean_difference": -162.0, "mean_absolute_difference_as_percent_of_the_mean_size": 15.2, "mean_absolute_difference_in_changes_between_members_as_percent_of_their_mean_size": 20.8}, "LDA against r²SCAN+rVV10": {"on_each_member's_sign": {"agree": 5, "disagree": 0}, "on_each_pair's_order": {"agree": 10, "disagree": 0}, "mean_difference": -17.8, "mean_absolute_difference_as_percent_of_the_mean_size": 2.2, "mean_absolute_difference_in_changes_between_members_as_percent_of_their_mean_size": 6.7}, "one-shot HSE06 against r²SCAN+rVV10": {"on_each_member's_sign": {"agree": 5, "disagree": 0}, "on_each_pair's_order": {"agree": 10, "disagree": 0}, "mean_difference": -233.0, "mean_absolute_difference_as_percent_of_the_mean_size": 21.9, "mean_absolute_difference_in_changes_between_members_as_percent_of_their_mean_size": 24.7}, "HSE06 against r²SCAN+rVV10": {"on_each_member's_sign": {"agree": 5, "disagree": 0}, "on_each_pair's_order": {"agree": 10, "disagree": 0}, "mean_difference": -236.0, "mean_absolute_difference_as_percent_of_the_mean_size": 22.2, "mean_absolute_difference_in_changes_between_members_as_percent_of_their_mean_size": 25.0}}}, {"quantity": "the film's gap, in eV", "methods_and_checks": ["Single points, in VASP unless another code is named, on r²SCAN+rVV10 structures that the learned potential PET-MAD searched, at 0 K with static nuclei. One-shot HSE06 is HSE06's energy and levels on r²SCAN+rVV10's orbitals, without self-consistency. The crystals' ionisation energies in HSE06, one-shot or self-consistent, against 9 from photoemission on oxides and GaN: 7% off on average (our mark is 10%), and 3 are too large in size; the changes between them are 71% off (mark 50%), and 24 of 27 go the right way. This missed our marks. A search with twice the effort, from another seed, found a lower form, by over 0.02 J/m², in 0 of 40 bare films that keep their phase. The largest gain was 0.00 J/m², or 0% of their mean surface energy. The records give the forms so found, but a film with no such start may have missed as much. One-shot gaps are wider than self-consistent ones by 10% in TiO2, 32% in CeO2, and within 5% of them in our other compounds that had both."], "members": [{"member": "2 layers", "note": "It has left its phase, as it was cut.", "r²SCAN+rVV10": 4.62, "one-shot HSE06": 5.59, "HSE06": 5.49}, {"member": "4 layers", "note": "A film that we count as having left this phase is 0.12 J/m² lower in r²SCAN+rVV10. Any faces with which it leaves its phase are passed over, so its faces needn't be those that it has at other thicknesses.", "r²SCAN+rVV10": 4.46, "one-shot HSE06": 5.55, "HSE06": 5.47}, {"member": "5 layers", "note": "A film that we count as having left this phase is 0.45 J/m² lower in r²SCAN+rVV10. Any faces with which it leaves its phase are passed over, so its faces needn't be those that it has at other thicknesses.", "r²SCAN+rVV10": 4.5, "one-shot HSE06": 5.59, "HSE06": 5.51}, {"member": "6 layers", "note": "A film that we count as having left this phase is 0.37 J/m² lower in r²SCAN+rVV10. Any faces with which it leaves its phase are passed over, so its faces needn't be those that it has at other thicknesses.", "r²SCAN+rVV10": 4.53, "one-shot HSE06": 5.62, "HSE06": 5.54}, {"member": "8 layers", "r²SCAN+rVV10": 4.53, "one-shot HSE06": 5.62, "HSE06": 5.54}], "agreement": {"margin": 0.05, "all methods": {"on_each_member's_sign": {"agree": 5, "disagree": 0}, "on_each_pair's_order": {"agree": 2, "disagree": 0, "too_close_to_tell": 8}}, "one-shot HSE06 against r²SCAN+rVV10": {"on_each_member's_sign": {"agree": 5, "disagree": 0}, "on_each_pair's_order": {"agree": 2, "disagree": 0, "too_close_to_tell": 8}, "mean_difference": 1.07, "mean_absolute_difference_as_percent_of_the_mean_size": 23.5, "mean_absolute_difference_in_changes_between_members_as_percent_of_their_mean_size": 68.6}, "HSE06 against r²SCAN+rVV10": {"on_each_member's_sign": {"agree": 5, "disagree": 0}, "on_each_pair's_order": {"agree": 2, "disagree": 0, "too_close_to_tell": 8}, "mean_difference": 0.982, "mean_absolute_difference_as_percent_of_the_mean_size": 21.7, "mean_absolute_difference_in_changes_between_members_as_percent_of_their_mean_size": 80.0}}}, {"quantity": "the crystal's ionisation energy through the film's faces, as their mean, in eV", "methods_and_checks": ["Single points, in VASP unless another code is named, on r²SCAN+rVV10 structures that the learned potential PET-MAD searched, at 0 K with static nuclei. One-shot HSE06 is HSE06's energy and levels on r²SCAN+rVV10's orbitals, without self-consistency. The crystals' ionisation energies in HSE06, one-shot or self-consistent, against 9 from photoemission on oxides and GaN: 7% off on average (our mark is 10%), and 3 are too large in size; the changes between them are 71% off (mark 50%), and 24 of 27 go the right way. This missed our marks. A search with twice the effort, from another seed, found a lower form, by over 0.02 J/m², in 0 of 40 bare films that keep their phase. The largest gain was 0.00 J/m², or 0% of their mean surface energy. The records give the forms so found, but a film with no such start may have missed as much. One-shot gaps are wider than self-consistent ones by 10% in TiO2, 32% in CeO2, and within 5% of them in our other compounds that had both."], "members": [{"member": "2 layers", "note": "It has left its phase, as it was cut."}, {"member": "4 layers", "note": "A film that we count as having left this phase is 0.12 J/m² lower in r²SCAN+rVV10. Any faces with which it leaves its phase are passed over, so its faces needn't be those that it has at other thicknesses.", "r²SCAN+rVV10": 8.16, "one-shot HSE06": 8.89, "HSE06": 8.89}, {"member": "5 layers", "note": "A film that we count as having left this phase is 0.45 J/m² lower in r²SCAN+rVV10. Any faces with which it leaves its phase are passed over, so its faces needn't be those that it has at other thicknesses.", "r²SCAN+rVV10": 8.15, "one-shot HSE06": 8.88, "HSE06": 8.88}, {"member": "6 layers", "note": "A film that we count as having left this phase is 0.37 J/m² lower in r²SCAN+rVV10. Any faces with which it leaves its phase are passed over, so its faces needn't be those that it has at other thicknesses.", "r²SCAN+rVV10": 8.13, "one-shot HSE06": 8.87, "HSE06": 8.87}, {"member": "8 layers", "r²SCAN+rVV10": 8.15, "one-shot HSE06": 8.88, "HSE06": 8.88}], "agreement": {"margin": 0.05, "all methods": {"on_each_member's_sign": {"agree": 4, "disagree": 0}, "on_each_pair's_order": {"agree": 0, "disagree": 0, "too_close_to_tell": 6}}, "one-shot HSE06 against r²SCAN+rVV10": {"on_each_member's_sign": {"agree": 4, "disagree": 0}, "on_each_pair's_order": {"agree": 0, "disagree": 0, "too_close_to_tell": 6}, "mean_difference": 0.732, "mean_absolute_difference_as_percent_of_the_mean_size": 9.0, "mean_absolute_difference_in_changes_between_members_as_percent_of_their_mean_size": null}, "HSE06 against r²SCAN+rVV10": {"on_each_member's_sign": {"agree": 4, "disagree": 0}, "on_each_pair's_order": {"agree": 0, "disagree": 0, "too_close_to_tell": 6}, "mean_difference": 0.732, "mean_absolute_difference_as_percent_of_the_mean_size": 9.0, "mean_absolute_difference_in_changes_between_members_as_percent_of_their_mean_size": null}}}, {"quantity": "the mean surface stress, in N/m", "methods_and_checks": ["Single points, in VASP unless another code is named, on r²SCAN+rVV10 structures that the learned potential PET-MAD searched, at 0 K with static nuclei. One-shot HSE06 is HSE06's energy and levels on r²SCAN+rVV10's orbitals, without self-consistency. It hasn't been checked against measurements. A search with twice the effort, from another seed, found a lower form, by over 0.02 J/m², in 0 of 40 bare films that keep their phase. The largest gain was 0.00 J/m², or 0% of their mean surface energy. The records give the forms so found, but a film with no such start may have missed as much."], "members": [{"member": "2 layers", "note": "It has left its phase, as it was cut."}, {"member": "4 layers", "note": "A film that we count as having left this phase is 0.12 J/m² lower in r²SCAN+rVV10. Any faces with which it leaves its phase are passed over, so its faces needn't be those that it has at other thicknesses.", "r²SCAN+rVV10": -2.37}, {"member": "5 layers", "note": "A film that we count as having left this phase is 0.45 J/m² lower in r²SCAN+rVV10. Any faces with which it leaves its phase are passed over, so its faces needn't be those that it has at other thicknesses.", "r²SCAN+rVV10": -2.37}, {"member": "6 layers", "note": "A film that we count as having left this phase is 0.37 J/m² lower in r²SCAN+rVV10. Any faces with which it leaves its phase are passed over, so its faces needn't be those that it has at other thicknesses.", "r²SCAN+rVV10": -2.36}, {"member": "8 layers", "r²SCAN+rVV10": -2.1}]}]}